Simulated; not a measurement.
{"step": "CH2CCCHCH2CHC* → CCHCH2CHC* + CH2C*", "face": "Ir(111)", "about": "Part of a network of reactions for the thermal atomic layer deposition of Ir on itself. The slab was cut from the crystal at rev-vdW-DF2's lattice (a = 3.859 Å), and is 11.1 Å thick, with its lowest 67% of atoms held. In rev-vdW-DF2's tests of this slab with Cl, CO and an adatom, a finer k-mesh than the energies' moved an energy of adsorption by up to 0.02 eV (1.0%), a wider cell (where the site was the same) by 0.05 eV (2.3%), and more held layers by 0.06 eV (2.9%), where the percentages are of those energies' mean size.", "method": "Plane-wave PAW DFT in our DFT code. rev-vdW-DF2 made the structures and vibrations, from starts that learned potentials proposed, and r²SCAN+rVV10, optB88-vdW and RPBE are single points on those structures. optB88-vdW is close kin to rev-vdW-DF2, so their agreement shows little, and RPBE has no dispersion, so it binds large fragments too weakly. A star marks what is adsorbed. Each fragment is alone in its cell on a clean face, where a film that grows is crowded and rough. Energies are electronic, with no zero-point energy unless they say so. The slab is Ir96, with its lowest 64 atoms held, in a cell of 1.03 nm² by 27.5 Å, with a dipole correction. Its k-mesh is 2×2 shifted for structures and 3×3 shifted for energies, which are extrapolated from a Gaussian smearing of 0.2 eV. Each energy had a search for lower electronic states. rev-vdW-DF2's also tested for a magnet, and the other methods have spin only where it found one. Wavenumbers are with the slab held still, so by the reduced mass the stretch of a bond to one of its atoms is too low, by up to about half where that atom is much the lighter. Reactants and products are each at their lowest found, and apart, from runs that aren't among those timed here. Atoms count as bonded within 1.22 times the sum of their covalent radii plus 0.1 Å, and hollows of different stacking aren't told apart.", "search": "The learned potential PET-MAD began 18 scans and 40 guesses with the bonds half made, and refined the lowest, which it also tried at 24 other places. Another learned potential climbed from 32 copies of the lowest tops. DFT tried 2 of the lowest paths, and a lower one may exist. Moves between sites and conformers are taken to be faster than the step. One calculator jumped between all these structures, which is the likely cause of any warning on its trajectory's energy.", "known_errors": ["Against 15 barriers of small molecules on Ru, Rh, Ir and NiAl, derived from measurements (three are those of functionals that match molecular beams, one of them RPBE), the mean absolute error was 0.41 eV (46% of the mean size) in rev-vdW-DF2, 0.50 (55%) in r²SCAN+rVV10, 0.35 (39%) in optB88-vdW and 0.16 (18%) in RPBE. On average rev-vdW-DF2 put the 7 from the gas 0.56 eV (77%) too low, the 5 splittings on the surface 0.29 eV (31%) too low and the 3 recombinations 0.28 eV (22%) too high. In rev-vdW-DF2, 29 differences between them of over 0.2 eV (0.87 on average) were 58% off, and 86% had the right sign. So rev-vdW-DF2 missed our pass mark (0.2 eV and 25%, with differences under 50% off and 85% right in sign). RPBE met it. Trends between faces are barely tested. No measured case had a halogen, a precursor or a large ligand, or was on Mo or a silicide.", "A random 162 steps were searched again on PET-MAD alone, about three times as hard and from another seed. In rev-vdW-DF2 its top was over 0.1 eV lower (about 14% of a typical barrier) in 24, and that much higher in 11. Only 10 of the lower ones were converged saddles that lead to the products, and those were at most 0.5 eV lower.", "As a test of the program alone, VASP made r²SCAN+rVV10 single points on the same structures for 1099 steps of smaller fragments without spin. Its barriers differed from our DFT code's by a mean 0.004 eV (0.6% of their mean size), and by at most 0.03."], "outcome": "The top is a saddle that was converged on DFT's forces, with a negative curvature along its mode. DFT relaxations from its two sides gave the structures before and after it. Those could stop at 0.05 eV/Å, so either may be a shelf and no true minimum.", "top_above_the_reactants_eV": {"rev-vdW-DF2": 0.8, "r²SCAN+rVV10": 0.79, "optB88-vdW": 0.82, "RPBE": 0.79, "range": "0.03 eV, 4% of their mean size (0.03 eV without RPBE)"}, "reaction_energy_eV": {"rev-vdW-DF2": -0.96, "r²SCAN+rVV10": -1.16, "optB88-vdW": -0.91, "RPBE": -1.0, "range": "0.25 eV, 25% of their mean size (0.25 eV without RPBE)", "signs": "agree"}, "rates": {"about": "By transition-state theory, at kT/h over the highest in free energy of the top and the two sides, with no tunnelling, diffusion or count of equivalent paths. Where two fragments meet, a constant is per site, and is to be multiplied by both coverages. The adsorbate's atoms vibrate harmonically on a rigid slab, with imaginary modes and those under 50 cm⁻¹ raised to that, which understates the entropy of what is loosely bound.", "°C": [200, 300, 400], "forward": {"rev-vdW-DF2_zero_point_change_to_the_top_eV": -0.06, "rev-vdW-DF2_prefactor_over_the_top_at_300_°C_per_s": "1.4e+13", "log10_rate_constant_per_s": {"rev-vdW-DF2": [5.2, 6.6, 7.7], "r²SCAN+rVV10": [5.3, 6.7, 7.7], "optB88-vdW": [4.9, 6.4, 7.5], "RPBE": [5.3, 6.7, 7.7], "range": [0.4, 0.3, 0.2], "range_without_RPBE": [0.4, 0.3, 0.2]}}, "backward": {"rev-vdW-DF2_zero_point_change_to_the_top_eV": -0.05, "rev-vdW-DF2_prefactor_over_the_top_at_300_°C_per_s": "8.4e+12", "log10_rate_constant_per_s": {"rev-vdW-DF2": [-5.3, -2.1, 0.2], "r²SCAN+rVV10": [-7.4, -3.8, -1.3], "optB88-vdW": [-5.1, -1.9, 0.3], "RPBE": [-5.7, -2.5, -0.1], "range": [2.3, 1.9, 1.6], "range_without_RPBE": [2.3, 1.9, 1.6]}}}, "in_rev-vdW-DF2": {"apart": {"CH2CCCHCH2CHC*": "C to 3 Ir; C to 1 Ir (×3); C to 2 Ir (×2)", "CH2C*": "C to 3 Ir; C to 1 Ir", "CCHCH2CHC*": "C to 3 Ir (×2); C to 1 Ir (×2)"}, "along_the_path": {"before": {"eV_against_the_top_on_the_structures_mesh": -0.77, "parting_C9–C10_Å": 1.44, "bonded": "C to 3 Ir; C to 1 Ir (×3); C to 2 Ir (×2)"}, "top": {"eV_against_the_top_on_the_structures_mesh": 0.0, "parting_C9–C10_Å": 1.89, "bonded": "C to 3 Ir (×3); C to 1 Ir (×3)"}, "after": {"eV_against_the_top_on_the_structures_mesh": -1.41, "parting_C9–C10_Å": 2.82, "bonded": "C to 3 Ir (×3); C to 1 Ir (×3)"}}, "at_the_top": {"bonds_to_the_slab_Å": {"C1–Ir(s)": [1.98, 2.01, 2.09], "C2–Ir(s)": [2.25], "C7–Ir(s)": [2.23], "C9–Ir(s)": [2.01, 2.04, 2.49], "C10–Ir(s)": [2.01, 2.06, 2.48], "C11–Ir(s)": [2.23]}, "own_bonds_Å": {"C1–C2": 1.41, "C2–C4": 1.51, "C4–C7": 1.52, "C7–C9": 1.45, "C9–C10": 1.89, "C10–C11": 1.44}, "bader_charge_e": -0.78, "bader_charges_e": {"C1": -0.38, "C2": -0.05, "C4": 0.07, "C7": -0.06, "C9": -0.26, "C10": -0.26, "C11": -0.08}, "work_function_eV": {"clean": 5.75, "with_it": 4.63}, "d_band_centre_of_the_bonded_atoms_when_clean_eV": -2.13, "largest_move_of_a_slab_atom_Å": 0.15, "wavenumbers_cm-1": "646i 183 216 222 263 316 336 360 407 444 456 507 537 549 609 705 727 840 846 874 925 932 992 993 1146 1158 1174 1179 1251 1328 1371 1400 1404 2855 2965 2986 3003 3031 3063", "structure_Å": "C1 0.00 0.00 1.31; C2 1.00 -0.36 2.24; H3 0.86 -1.30 2.79; C4 1.84 0.67 2.95; H5 1.34 0.92 3.91; H6 2.81 0.22 3.22; C7 2.11 1.97 2.20; H8 2.81 2.63 2.73; C9 1.05 2.64 1.48; C10 0.07 4.27 1.48; C11 0.15 5.51 2.20; H12 1.10 5.75 2.70; H13 -0.74 5.83 2.74; Ir(s) -1.35 -0.80 0.09; Ir(s) 1.49 -0.80 0.09; Ir(s) -0.01 1.63 0.12; Ir(s) 2.86 1.60 0.13; Ir(s) 1.50 3.99 0.02; Ir(s) -1.35 3.94 0.09; Ir(s) 0.07 6.35 0.14"}}, "run_times": ["a search for a fragment's poses with the learned potential PET-MAD (109 atoms): 572 s on 16 vCPUs (AMD EPYC).", "a search for a step's saddles with the learned potential PET-MAD (109 atoms): 970 s on 16 vCPUs (AMD EPYC).", "rev-vdW-DF2 search for a saddle and its ends in our DFT code, with the learned potential PET-MAD choosing the steps (109 atoms): 842 s on 16 vCPUs (AMD EPYC).", "rev-vdW-DF2 relaxation of a slab in our DFT code (96 atoms): 58 s on 16 vCPUs (AMD EPYC).", "rev-vdW-DF2 single point on a slab in our DFT code, with a search for lower electronic states, 3 runs (96 to 109 atoms): 30 to 740 s each on 16 vCPUs (AMD EPYC).", "r²SCAN+rVV10 single point on a slab in our DFT code, with a search for lower electronic states, 2 runs (96 to 109 atoms): 206 to 331 s each on 16 vCPUs (AMD EPYC).", "optB88-vdW single point on a slab in our DFT code, with a search for lower electronic states, 2 runs (96 to 109 atoms): 52 to 97 s each on 16 vCPUs (AMD EPYC).", "RPBE single point on a slab in our DFT code, with a search for lower electronic states, 2 runs (96 to 109 atoms): 39 to 74 s each on 16 vCPUs (AMD EPYC).", "searches for saddles and their ends with a learned potential, and not DFT (109 atoms): 16 s on one shared H100.", "rev-vdW-DF2 force constants of an adsorbate by finite differences in our DFT code, 3 runs (109 atoms): 590 to 1,172 s each on 16 vCPUs (AMD EPYC)."]}